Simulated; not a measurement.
{"material": "HfRh on β-Ga₂O₃(001)", "family": "contacts to zinc oxide and gallium oxide", "design": {"semiconductor": "beta-Ga2O3", "face": "(001)", "contact": "HfRh"}, "name": "HfRh on β-Ga₂O₃(001)", "semiconductor": "beta-Ga2O3", "semiconductor_face": "(001)", "contact": "HfRh", "contact_structure": "relaxed from COD 1522742", "contact_space_group": "Pm-3m", "spin": "none, so any magnetic order is left out", "terminating_element": null, "segregated_element": null, "method": "Periodic cells of alternating semiconductor and contact, each with two interfaces and its own orientation of the contact, which takes the strain. The learned potential PET-MAD chose each cell's endings and arrangement. The DFT code then relaxed all but the semiconductor's middle in r²SCAN (PAW, 480 eV). A barrier joins r²SCAN's Fermi level to the bulk's HSE06 band edges through the electrostatic potential in that middle. It and the interface energy are means of the cell's two interfaces. The interface energy is against the bulk semiconductor and the strained contact, whose strain energy is the learned potential's, at the chemical potentials given, which are in the middle of any range that is left free, and against the pure element for any added atoms. That with no reservoir has each cell at the potentials that favour it least, of those that the two crystals allow. A relaxation has settled once its forces are under 0.12 eV/Å and the next step promises under 0.03 eV, or once they are under 0.35 eV/Å and two steps have gained under 0.03 eV.", "check_against_measurements": {"summary": "This method failed its comparison with measurements on such contacts. Against published electron barriers of 28 contacts on ZnO and β-Ga₂O₃, it was 0.57 eV off (root mean square), and 0.28 eV too low on average. The difference between two contacts was 0.75 eV off, which is worse than the 0.25 eV of predicting none, as it makes barriers vary with the metal far more than measured ones do. Compounds and interface energies are unchecked. That comparison came before the search was made to favour stoichiometric faces, and a rerun of most of its cases was still worse than predicting none. The calculated gaps of ZnO and β-Ga₂O₃ are only 2.50 and 4.19 eV, against a measured 3.35 (as quoted in Allen's thesis, University of Canterbury, 2008) and 4.88 (as quoted by Mock et al., Physical Review B 96, 245205, 2017), so hole barriers are probably too low. So these values are this method's, and aren't known to be a real contact's.", "properties": {}}, "notes": ["every interface is clean and at 0 K; the search lets the outer 3 to 4 Å of each crystal mix, which for a reactive metal can take up most or all of the contact, as that may be only 11 Å thick", "the search is short and can miss the lowest arrangement, and the barriers have no image lowering or band bending", "the k-mesh is shifted to leave out the zone's centre, so states at a band's very edge aren't sampled; a negative barrier means that the Fermi level lies in the band, and its size is rough", "in choosing the cells, any more or less O than a stoichiometric face has was priced at whichever end of the semiconductor's range of chemical potentials favours it least"], "caution": "Some of these results are doubtful; see the notes after them.", "electron_barrier_eV": -0.08, "hole_barrier_eV": 4.26, "hse06_band_gap_eV": 4.19, "interface_energy_J_per_m2": -1.99, "interface_energy_with_no_reservoir_J_per_m2": -0.26, "values_are": "means over the cells", "cells_without_a_result": 0, "barrier_standard_error_eV": 0.19, "barrier_standard_error_is": "from the difference between a cell's two interfaces", "chemical_potentials_against_the_elements_eV": {"Ga": -2.61, "O": -1.74, "Hf": -0.87, "Rh": -0.87}, "cells": [{"contact_face": "(100)", "contact_strains_percent": [-5.8, -6.6], "area_angstrom2": 74.5, "formula": "Ga63Hf38O98Rh32", "electron_barrier_eV": -0.2, "hole_barrier_eV": 4.39, "interface_energy_J_per_m2": -1.46, "k_mesh": [4, 2, 1], "largest_force_eV_per_angstrom": 0.096, "relaxation_settled": true, "thickest_mixed_layer_angstrom": 2.8, "contact_atoms": 70, "contact_atoms_over_3.6_angstrom_from_the_semiconductors": 39, "structure_from_the_learned_potential": {"lattice_angstrom": [[-6.077, 0.0, 0.0], [0.0, -12.256, 0.0], [-0.22, 0.515, 38.927]], "species": ["Rh", "Rh", "Rh", "Rh", "Rh", "Rh", "Rh", "Rh", "Ga", "Hf", "Hf", "Hf", "Hf", "Hf", "Hf", "O", "O", "O", "O", "O", "O", "O", "Ga", "Ga", "Hf", "O", "O", "Ga", "Ga", "Ga", "Ga", "O", "O", "O", "O", "O", "O", "O", "O", "Ga", "Ga", "Ga", "Ga", "O", "O", "O", "O", "Ga", "Ga", "Ga", "Ga", "O", "O", "O", "O", "O", "O", "O", "O", "Ga", "Ga", "Ga", "Ga", "O", "O", "O", "O", "Ga", "Ga", "Ga", "Ga", "O", "O", "O", "O", "O", "O", "O", "O", "Ga", "Ga", "Ga", "Ga", "O", "O", "O", "O", "Ga", "Ga", "Ga", "Ga", "O", "O", "O", "O", "O", "O", "O", "O", "Ga", "Ga", "Ga", "Ga", "O", "O", "O", "O", "Ga", "Ga", "Ga", "Ga", "O", "O", "O", "O", "O", "O", "O", "O", "Ga", "Ga", "Ga", "Ga", "O", "O", "O", "O", "Ga", "Ga", "Ga", "Ga", "O", "O", "O", "O", "O", "O", "O", "O", "Ga", "Ga", "Ga", "Ga", "O", "O", "O", "O", "Ga", "Ga", "Ga", "Ga", "O", "O", "O", "O", "O", "O", "O", "O", "Ga", "Ga", "Ga", "Ga", "O", "O", "Hf", "Ga", "Ga", "O", "O", "O", "O", "O", "O", "O", "Hf", "Hf", "Hf", "Hf", "Hf", "Hf", "Ga", "Ga", "Rh", "Rh", "Rh", "Rh", "Rh", "Rh", "Rh", "Rh", "Hf", "Hf", "Hf", "Hf", "Hf", "Hf", "Hf", "Hf", "Rh", "Rh", "Rh", "Rh", "Rh", "Rh", "Rh", "Rh", "Hf", "Hf", "Hf", "Hf", "Hf", "Hf", "Hf", "Hf", "Rh", "Rh", "Rh", "Rh", "Rh", "Rh", "Rh", "Rh", "Hf", "Hf", "Hf", "Hf", "Hf", "Hf", "Hf", "Hf"], "cartesian_positions_angstrom": [[-4.339, -0.119, -14.301], [-1.394, -0.105, -14.293], [-1.401, -3.313, -14.258], [-4.428, -3.292, -14.249], [-4.414, -9.428, -13.826], [-1.422, -6.17, -14.0], [-4.458, -6.149, -13.983], [-1.404, -9.438, -13.785], [-2.908, -1.771, -12.821], [-2.948, -7.711, -12.373], [-5.987, -7.553, -12.36], [-2.882, -11.242, -12.196], [-2.966, -4.556, -12.182], [-5.835, -0.418, -12.214], [-5.944, -4.254, -12.058], [-6.08, -2.226, -11.503], [-6.049, -6.142, -10.826], [-2.92, -6.281, -10.821], [-4.526, -11.964, -10.798], [-1.342, -12.195, -10.759], [-4.396, -4.208, -10.706], [-1.525, -4.106, -10.55], [-4.533, -8.92, -10.341], [-1.381, -8.908, -10.334], [-1.589, -2.121, -10.189], [-2.928, -10.091, -10.108], [-6.007, -9.919, -9.707], [-4.496, -5.787, -9.58], [-1.477, -5.859, -9.538], [-0.021, -11.712, -9.302], [-3.116, -11.74, -9.221], [-3.026, -1.376, -8.923], [-0.158, -1.378, -8.85], [-4.516, -7.612, -8.839], [-1.489, -7.659, -8.81], [-6.054, -5.508, -8.253], [-3.002, -5.503, -8.254], [-1.561, -11.595, -8.029], [-4.599, -11.676, -8.022], [-6.053, -7.43, -7.447], [-3.035, -7.431, -7.453], [-4.574, -1.386, -7.462], [-1.508, -1.261, -7.303], [-1.528, -3.225, -7.388], [-4.561, -3.266, -7.344], [-3.068, -9.351, -7.207], [0.006, -9.307, -7.061], [-0.013, -4.202, -6.882], [-3.034, -4.202, -6.875], [-4.572, -10.275, -6.731], [-1.532, -10.219, -6.74], [-4.544, -7.026, -6.288], [-3.068, -1.015, -6.296], [-1.519, -7.049, -6.293], [0.033, -0.989, -6.275], [-4.553, -10.813, -5.019], [-3.034, -4.593, -5.097], [-1.527, -10.803, -5.035], [-0.009, -4.591, -5.102], [-4.557, -7.505, -4.484], [-3.038, -1.377, -4.484], [-1.519, -7.505, -4.484], [0.0, -1.377, -4.484], [-4.557, -2.371, -4.196], [-3.038, -8.498, -4.196], [-1.519, -2.371, -4.196], [0.0, -8.498, -4.196], [-4.557, -4.28, -3.866], [-3.038, -10.408, -3.866], [-1.519, -4.28, -3.866], [0.0, -10.408, -3.866], [-4.557, -6.171, -3.178], [-3.038, -0.043, -3.178], [-1.519, -6.171, -3.178], [0.0, -0.043, -3.178], [-4.557, -10.242, -2.462], [-3.038, -4.115, -2.462], [-1.519, -10.242, -2.462], [0.0, -4.115, -2.462], [-4.557, -12.133, -1.775], [-3.038, -6.005, -1.775], [-1.519, -12.133, -1.775], [0.0, -6.005, -1.775], [-4.557, -1.787, -1.445], [-3.038, -7.915, -1.445], [-1.519, -1.787, -1.445], [0.0, -7.915, -1.445], [-4.557, -8.908, -1.156], [-3.038, -2.78, -1.156], [-1.519, -8.908, -1.156], [0.0, -2.78, -1.156], [-4.557, -5.652, -0.616], [-3.038, -11.78, -0.616], [-1.519, -5.652, -0.616], [0.0, -11.78, -0.616], [-4.557, -9.376, 0.616], [-3.038, -3.248, 0.616], [-1.519, -9.376, 0.616], [0.0, -3.248, 0.616], [-4.557, -6.119, 1.156], [-3.038, -12.247, 1.156], [-1.519, -6.119, 1.156], [0.0, -12.247, 1.156], [-4.557, -0.985, 1.445], [-3.038, -7.113, 1.445], [-1.519, -0.985, 1.445], [0.0, -7.113, 1.445], [-4.557, -2.894, 1.775], [-3.038, -9.022, 1.775], [-1.519, -2.894, 1.775], [0.0, -9.022, 1.775], [-4.557, -4.785, 2.462], [-3.038, -10.913, 2.462], [-1.519, -4.785, 2.462], [0.0, -10.913, 2.462], [-4.557, -8.857, 3.178], [-3.038, -2.729, 3.178], [-1.519, -8.857, 3.178], [0.0, -2.729, 3.178], [-4.557, -10.747, 3.866], [-3.038, -4.619, 3.866], [-1.519, -10.747, 3.866], [0.0, -4.619, 3.866], [-4.557, -0.401, 4.196], [-3.038, -6.529, 4.196], [-1.519, -0.401, 4.196], [0.0, -6.529, 4.196], [-4.557, -7.522, 4.484], [-3.038, -1.394, 4.484], [-1.519, -7.522, 4.484], [0.0, -1.394, 4.484], [-4.556, -4.242, 5.039], [-3.039, -10.416, 5.091], [-1.519, -4.229, 5.024], [0.005, -10.421, 5.094], [-4.562, -7.957, 6.297], [-3.01, -1.774, 6.292], [-1.524, -7.98, 6.294], [-0.03, -1.781, 6.282], [-4.55, -4.815, 6.746], [-1.508, -4.76, 6.734], [-3.038, -10.822, 6.865], [-6.065, -10.824, 6.87], [-0.011, -5.692, 7.185], [-3.012, -5.687, 7.189], [-1.516, -11.76, 7.334], [-4.547, -11.79, 7.338], [-4.559, -1.49, 7.32], [-1.515, -1.386, 7.462], [-3.04, -7.593, 7.452], [-0.017, -7.6, 7.457], [-1.483, -3.369, 8.027], [-4.526, -3.454, 8.034], [-3.061, -9.508, 8.239], [-0.014, -9.519, 8.245], [-4.586, -7.367, 8.827], [-1.541, -7.401, 8.852], [-5.901, -1.394, 8.84], [-3.073, -1.403, 8.899], [-2.978, -3.305, 9.24], [-6.065, -3.274, 9.266], [-4.579, -9.188, 9.532], [-1.572, -9.236, 9.575], [-6.092, -5.013, 10.051], [-3.1, -5.016, 10.055], [-4.5, -0.731, 10.286], [-4.602, -6.182, 10.377], [-1.557, -6.171, 10.373], [-4.505, -10.95, 10.539], [-1.675, -10.806, 10.688], [-4.632, -2.898, 10.73], [-1.554, -3.103, 10.766], [-6.075, -8.891, 10.807], [-3.142, -8.766, 10.822], [-0.049, -0.509, 11.409], [-0.097, -10.745, 11.988], [-3.094, -3.704, 12.148], [-3.083, -10.497, 12.188], [-0.091, -3.862, 12.16], [-0.048, -7.512, 12.398], [-3.084, -7.392, 12.43], [-3.104, -0.985, 12.864], [-0.105, -1.118, 13.165], [-4.627, -5.533, 13.63], [-1.576, -5.519, 13.632], [-1.576, -8.953, 14.003], [-4.62, -8.933, 14.022], [-4.638, -11.746, 14.343], [-1.614, -11.755, 14.324], [-1.644, -2.673, 14.275], [-4.631, -2.679, 14.286], [-0.079, -10.206, 15.991], [-0.061, -7.274, 15.822], [-0.09, -4.382, 15.778], [-0.083, -1.139, 16.033], [-3.115, -10.186, 16.0], [-3.097, -7.266, 15.843], [-3.129, -4.383, 15.776], [-3.128, -1.132, 15.974], [-1.606, -11.855, 17.645], [-1.596, -8.799, 17.852], [-1.6, -5.778, 17.726], [-1.612, -2.761, 17.527], [-4.635, -11.856, 17.656], [-4.638, -8.798, 17.849], [-4.642, -5.778, 17.725], [-4.64, -2.762, 17.534], [-0.073, -10.422, 19.551], [-0.084, -7.254, 19.499], [-0.088, -4.142, 19.43], [-0.078, -1.162, 19.51], [-3.111, -10.421, 19.556], [-3.123, -7.254, 19.501], [-3.128, -4.143, 19.435], [-3.117, -1.164, 19.489], [-1.579, -11.841, 21.43], [-1.599, -8.782, 21.212], [-1.617, -5.751, 21.22], [-1.595, -2.696, 21.342], [-4.631, -11.842, 21.437], [-4.64, -8.782, 21.218], [-4.652, -5.751, 21.223], [-4.647, -2.695, 21.358], [-0.049, -10.209, 23.146], [-0.134, -7.301, 23.134], [-0.095, -4.311, 23.026], [-0.074, -1.169, 23.089], [-3.082, -10.19, 23.124], [-3.171, -7.299, 23.154], [-3.132, -4.3, 23.036], [-3.102, -1.174, 23.012]]}, "structure_relaxed_in_r2scan": {"lattice_angstrom": [[-6.077, 0.0, 0.0], [0.0, -12.256, 0.0], [-0.231, 0.548, 39.006]], "species": ["Rh", "Rh", "Rh", "Rh", "Rh", "Rh", "Rh", "Rh", "Ga", "Hf", "Hf", "Hf", "Hf", "Hf", "Hf", "O", "O", "O", "O", "O", "O", "O", "Ga", "Ga", "Hf", "O", "O", "Ga", "Ga", "Ga", "Ga", "O", "O", "O", "O", "O", "O", "O", "O", "Ga", "Ga", "Ga", "Ga", "O", "O", "O", "O", "Ga", "Ga", "Ga", "Ga", "O", "O", "O", "O", "O", "O", "O", "O", "Ga", "Ga", "Ga", "Ga", "O", "O", "O", "O", "Ga", "Ga", "Ga", "Ga", "O", "O", "O", "O", "O", "O", "O", "O", "Ga", "Ga", "Ga", "Ga", "O", "O", "O", "O", "Ga", "Ga", "Ga", "Ga", "O", "O", "O", "O", "O", "O", "O", "O", "Ga", "Ga", "Ga", "Ga", "O", "O", "O", "O", "Ga", "Ga", "Ga", "Ga", "O", "O", "O", "O", "O", "O", "O", "O", "Ga", "Ga", "Ga", "Ga", "O", "O", "O", "O", "Ga", "Ga", "Ga", "Ga", "O", "O", "O", "O", "O", "O", "O", "O", "Ga", "Ga", "Ga", "Ga", "O", "O", "O", "O", "Ga", "Ga", "Ga", "Ga", "O", "O", "O", "O", "O", "O", "O", "O", "Ga", "Ga", "Ga", "Ga", "O", "O", "Hf", "Ga", "Ga", "O", "O", "O", "O", "O", "O", "O", "Hf", "Hf", "Hf", "Hf", "Hf", "Hf", "Ga", "Ga", "Rh", "Rh", "Rh", "Rh", "Rh", "Rh", "Rh", "Rh", "Hf", "Hf", "Hf", "Hf", "Hf", "Hf", "Hf", "Hf", "Rh", "Rh", "Rh", "Rh", "Rh", "Rh", "Rh", "Rh", "Hf", "Hf", "Hf", "Hf", "Hf", "Hf", "Hf", "Hf", "Rh", "Rh", "Rh", "Rh", "Rh", "Rh", "Rh", "Rh", "Hf", "Hf", "Hf", "Hf", "Hf", "Hf", "Hf", "Hf"], "cartesian_positions_angstrom": [[-4.296, -0.117, -14.28], [-1.38, -0.108, -14.254], [-1.393, -3.324, -14.25], [-4.408, -3.302, -14.208], [-4.402, -9.378, -13.981], [-1.406, -6.202, -13.99], [-4.445, -6.19, -13.965], [-1.388, -9.394, -13.963], [-2.87, -1.79, -12.798], [-2.932, -7.727, -12.409], [-5.982, -7.578, -12.394], [-2.824, -11.221, -12.253], [-2.964, -4.58, -12.184], [-5.774, -0.518, -12.229], [-5.938, -4.267, -12.081], [-6.061, -2.264, -11.39], [-6.046, -6.192, -10.804], [-2.924, -6.338, -10.79], [-4.563, -11.958, -10.751], [-1.37, -12.213, -10.724], [-4.396, -4.244, -10.69], [-1.547, -4.141, -10.523], [-4.539, -8.917, -10.317], [-1.382, -8.889, -10.298], [-1.6, -2.172, -10.195], [-2.931, -10.086, -10.104], [-6.016, -9.901, -9.643], [-4.488, -5.821, -9.614], [-1.47, -5.875, -9.562], [-0.012, -11.716, -9.354], [-3.114, -11.765, -9.292], [-3.015, -1.38, -8.867], [-0.151, -1.355, -8.795], [-4.518, -7.616, -8.778], [-1.489, -7.652, -8.748], [-6.06, -5.508, -8.227], [-3.005, -5.503, -8.223], [-1.574, -11.581, -8.022], [-4.575, -11.659, -8.023], [-6.048, -7.411, -7.443], [-3.031, -7.399, -7.443], [-4.59, -1.359, -7.481], [-1.516, -1.224, -7.317], [-1.53, -3.209, -7.323], [-4.571, -3.24, -7.253], [-3.064, -9.314, -7.113], [0.01, -9.284, -6.977], [-0.02, -4.207, -6.882], [-3.039, -4.198, -6.877], [-4.568, -10.281, -6.75], [-1.528, -10.224, -6.756], [-4.544, -6.997, -6.251], [-3.076, -0.994, -6.271], [-1.515, -7.018, -6.255], [0.023, -0.952, -6.248], [-4.553, -10.792, -5.003], [-3.035, -4.582, -5.071], [-1.526, -10.783, -5.014], [-0.008, -4.582, -5.072], [-4.557, -7.505, -4.484], [-3.038, -1.377, -4.484], [-1.519, -7.505, -4.484], [0.0, -1.377, -4.484], [-4.557, -2.371, -4.196], [-3.038, -8.498, -4.196], [-1.519, -2.371, -4.196], [0.0, -8.498, -4.196], [-4.557, -4.28, -3.866], [-3.038, -10.408, -3.866], [-1.519, -4.28, -3.866], [0.0, -10.408, -3.866], [-4.557, -6.171, -3.178], [-3.038, -0.043, -3.178], [-1.519, -6.171, -3.178], [0.0, -0.043, -3.178], [-4.557, -10.242, -2.462], [-3.038, -4.115, -2.462], [-1.519, -10.242, -2.462], [0.0, -4.115, -2.462], [-4.557, -12.133, -1.775], [-3.038, -6.005, -1.775], [-1.519, -12.133, -1.775], [0.0, -6.005, -1.775], [-4.557, -1.787, -1.445], [-3.038, -7.915, -1.445], [-1.519, -1.787, -1.445], [0.0, -7.915, -1.445], [-4.557, -8.908, -1.156], [-3.038, -2.78, -1.156], [-1.519, -8.908, -1.156], [0.0, -2.78, -1.156], [-4.557, -5.652, -0.616], [-3.038, -11.78, -0.616], [-1.519, -5.652, -0.616], [0.0, -11.78, -0.616], [-4.557, -9.376, 0.616], [-3.038, -3.248, 0.616], [-1.519, -9.376, 0.616], [0.0, -3.248, 0.616], [-4.557, -6.119, 1.156], [-3.038, -12.247, 1.156], [-1.519, -6.119, 1.156], [0.0, -12.247, 1.156], [-4.557, -0.985, 1.445], [-3.038, -7.113, 1.445], [-1.519, -0.985, 1.445], [0.0, -7.113, 1.445], [-4.557, -2.894, 1.775], [-3.038, -9.022, 1.775], [-1.519, -2.894, 1.775], [0.0, -9.022, 1.775], [-4.557, -4.785, 2.462], [-3.038, -10.913, 2.462], [-1.519, -4.785, 2.462], [0.0, -10.913, 2.462], [-4.557, -8.857, 3.178], [-3.038, -2.729, 3.178], [-1.519, -8.857, 3.178], [0.0, -2.729, 3.178], [-4.557, -10.747, 3.866], [-3.038, -4.619, 3.866], [-1.519, -10.747, 3.866], [0.0, -4.619, 3.866], [-4.557, -0.401, 4.196], [-3.038, -6.529, 4.196], [-1.519, -0.401, 4.196], [0.0, -6.529, 4.196], [-4.557, -7.522, 4.484], [-3.038, -1.394, 4.484], [-1.519, -7.522, 4.484], [0.0, -1.394, 4.484], [-4.558, -4.259, 5.014], [-3.039, -10.441, 5.062], [-1.519, -4.247, 5.004], [0.004, -10.444, 5.063], [-4.563, -8.016, 6.244], [-3.006, -1.813, 6.263], [-1.524, -8.036, 6.242], [-0.027, -1.822, 6.254], [-4.555, -4.814, 6.755], [-1.512, -4.757, 6.748], [-3.038, -10.847, 6.862], [-6.06, -10.849, 6.866], [-0.014, -5.731, 7.087], [-3.016, -5.729, 7.077], [-1.512, -11.807, 7.24], [-4.546, -11.835, 7.265], [-4.556, -1.546, 7.337], [-1.508, -1.428, 7.486], [-3.041, -7.635, 7.43], [-0.018, -7.646, 7.434], [-1.497, -3.397, 8.038], [-4.536, -3.475, 8.029], [-3.058, -9.542, 8.204], [-0.006, -9.553, 8.209], [-4.579, -7.403, 8.723], [-1.534, -7.433, 8.745], [-5.92, -1.414, 8.808], [-3.08, -1.417, 8.847], [-2.994, -3.308, 9.306], [-6.089, -3.263, 9.343], [-4.573, -9.198, 9.537], [-1.576, -9.234, 9.592], [-6.084, -5.025, 10.041], [-3.087, -5.059, 9.994], [-4.481, -0.706, 10.312], [-4.597, -6.213, 10.315], [-1.547, -6.202, 10.319], [-4.495, -10.94, 10.536], [-1.668, -10.802, 10.691], [-4.576, -2.901, 10.684], [-1.54, -3.122, 10.756], [-6.073, -8.882, 10.759], [-3.128, -8.74, 10.771], [-0.033, -0.532, 11.384], [-0.091, -10.724, 11.994], [-3.099, -3.709, 12.21], [-3.077, -10.438, 12.205], [-0.098, -3.953, 12.225], [-0.043, -7.485, 12.355], [-3.088, -7.313, 12.392], [-3.127, -0.954, 12.854], [-0.124, -1.108, 13.148], [-4.623, -5.541, 13.786], [-1.58, -5.529, 13.768], [-1.584, -8.831, 13.984], [-4.615, -8.816, 14.008], [-4.642, -11.718, 14.336], [-1.626, -11.726, 14.307], [-1.653, -2.632, 14.294], [-4.647, -2.642, 14.289], [-0.092, -10.131, 15.964], [-0.058, -7.225, 15.901], [-0.094, -4.324, 15.855], [-0.094, -1.075, 16.044], [-3.126, -10.12, 15.991], [-3.095, -7.237, 15.91], [-3.135, -4.345, 15.861], [-3.138, -1.082, 15.983], [-1.617, -11.801, 17.618], [-1.605, -8.795, 17.941], [-1.604, -5.742, 17.818], [-1.619, -2.709, 17.533], [-4.646, -11.799, 17.629], [-4.648, -8.793, 17.932], [-4.642, -5.739, 17.824], [-4.645, -2.702, 17.54], [-0.082, -10.443, 19.573], [-0.087, -7.244, 19.537], [-0.088, -4.066, 19.481], [-0.077, -1.132, 19.554], [-3.121, -10.442, 19.595], [-3.124, -7.247, 19.556], [-3.125, -4.072, 19.494], [-3.115, -1.136, 19.537], [-1.571, -11.842, 21.526], [-1.598, -8.78, 21.284], [-1.603, -5.715, 21.214], [-1.585, -2.677, 21.444], [-4.629, -11.842, 21.53], [-4.643, -8.78, 21.285], [-4.65, -5.716, 21.203], [-4.648, -2.675, 21.455], [-0.053, -10.237, 23.187], [-0.119, -7.254, 23.101], [-0.085, -4.304, 23.103], [-0.068, -1.17, 23.201], [-3.086, -10.2, 23.166], [-3.162, -7.247, 23.203], [-3.132, -4.282, 23.112], [-3.096, -1.165, 23.095]]}}, {"contact_face": "(110)", "contact_strains_percent": [-0.9, -5.8], "area_angstrom2": 55.9, "formula": "Ga48Hf25O80Rh23", "electron_barrier_eV": 0.05, "hole_barrier_eV": 4.14, "interface_energy_J_per_m2": -2.53, "rough_electron_barriers_at_the_semiconductors_upper_and_lower_faces_from_the_field_in_its_middle_eV": [-0.34, 0.43], "k_mesh": [4, 4, 1], "largest_force_eV_per_angstrom": 0.077, "relaxation_settled": true, "thickest_mixed_layer_angstrom": 3.3, "contact_atoms": 48, "contact_atoms_over_3.6_angstrom_from_the_semiconductors": 28, "structure_from_the_learned_potential": {"lattice_angstrom": [[4.557, 6.128, 0.0], [-4.557, 6.128, 0.0], [-2.997, 0.529, 39.36]], "species": ["Rh", "Rh", "Rh", "Hf", "Hf", "Rh", "Hf", "Hf", "Rh", "Rh", "Rh", "Hf", "Hf", "O", "O", "Hf", "Hf", "O", "O", "O", "O", "O", "O", "Ga", "Ga", "Ga", "O", "O", "O", "Ga", "Ga", "Ga", "O", "O", "O", "O", "O", "O", "Ga", "Ga", "Ga", "O", "O", "O", "Ga", "Ga", "Ga", "O", "O", "O", "O", "O", "O", "Ga", "Ga", "Ga", "O", "O", "O", "Ga", "Ga", "Ga", "O", "O", "O", "O", "O", "O", "Ga", "Ga", "Ga", "O", "O", "O", "Ga", "Ga", "Ga", "O", "O", "O", "O", "O", "O", "Ga", "Ga", "Ga", "O", "O", "O", "Ga", "Ga", "Ga", "O", "O", "O", "O", "O", "O", "Ga", "Ga", "Ga", "O", "O", "O", "Ga", "Ga", "Ga", "O", "O", "O", "O", "O", "O", "Ga", "Ga", "Ga", "O", "O", "O", "Ga", "Ga", "Ga", "O", "O", "O", "O", "O", "Ga", "O", "Ga", "Ga", "O", "Ga", "O", "O", "Ga", "O", "O", "O", "Hf", "O", "O", "Hf", "O", "Hf", "Hf", "Hf", "Rh", "Rh", "Rh", "Rh", "Ga", "Hf", "Rh", "Rh", "Hf", "Hf", "Hf", "Rh", "Rh", "Hf", "Rh", "Hf", "Rh", "Hf", "Rh", "Hf", "Rh", "Hf", "Rh", "Hf", "Rh", "Hf", "Rh", "Hf", "Rh"], "cartesian_positions_angstrom": [[3.398, 7.228, -16.014], [-1.169, 7.246, -15.992], [-1.192, 4.162, -16.007], [1.136, 5.705, -15.914], [1.11, 2.641, -15.896], [-1.135, 10.289, -15.962], [1.099, 8.771, -15.914], [-3.411, 5.648, -15.66], [0.803, 4.249, -13.88], [-3.238, 7.327, -13.821], [1.268, 7.236, -13.885], [-1.283, 2.761, -13.459], [-1.205, 8.994, -13.402], [-0.268, 1.331, -12.534], [-0.228, 7.565, -12.52], [3.193, 5.788, -12.483], [-1.422, 5.956, -12.134], [-0.114, 10.306, -12.086], [1.921, 3.986, -12.052], [-1.667, 3.911, -11.842], [-2.839, 6.285, -10.738], [2.99, 6.217, -10.609], [-0.115, 5.983, -10.572], [0.04, 9.556, -10.325], [1.567, 3.406, -10.265], [-1.525, 3.312, -10.043], [1.482, 8.444, -10.024], [-1.462, 8.523, -10.008], [0.056, 2.376, -9.982], [0.064, 0.478, -9.529], [1.445, 6.556, -9.5], [-1.504, 6.648, -9.336], [0.065, 10.844, -8.954], [1.529, 4.662, -8.868], [-1.549, 4.641, -8.76], [3.05, 6.753, -8.145], [-3.037, 6.777, -8.124], [0.008, 6.749, -8.088], [3.036, 4.849, -7.463], [-3.034, 4.816, -7.412], [-0.009, 4.815, -7.389], [-1.51, 9.056, -7.194], [1.528, 9.034, -7.168], [-0.012, 2.912, -7.153], [3.037, 8.041, -6.79], [-3.035, 8.107, -6.783], [0.004, 8.101, -6.773], [-1.525, 5.22, -6.264], [-0.004, 11.298, -6.304], [1.525, 5.181, -6.289], [3.038, 7.59, -5.034], [-0.001, 7.606, -5.034], [-3.037, 7.609, -5.042], [-1.519, 4.751, -4.484], [0.0, 10.878, -4.484], [1.519, 4.751, -4.484], [-1.519, 9.885, -4.196], [0.0, 3.757, -4.196], [1.519, 9.885, -4.196], [-1.519, 7.976, -3.866], [0.0, 1.848, -3.866], [1.519, 7.976, -3.866], [-1.519, 6.085, -3.178], [0.0, 12.213, -3.178], [1.519, 6.085, -3.178], [3.038, 8.141, -2.462], [0.0, 8.141, -2.462], [-3.038, 8.141, -2.462], [3.038, 6.251, -1.775], [0.0, 6.251, -1.775], [-3.038, 6.251, -1.775], [3.038, 4.341, -1.445], [0.0, 4.341, -1.445], [-3.038, 4.341, -1.445], [-1.519, 3.348, -1.156], [0.0, 9.476, -1.156], [1.519, 3.348, -1.156], [-1.519, 6.604, -0.616], [0.0, 0.476, -0.616], [1.519, 6.604, -0.616], [-1.519, 2.88, 0.616], [0.0, 9.008, 0.616], [1.519, 2.88, 0.616], [-1.519, 6.136, 1.156], [0.0, 0.008, 1.156], [1.519, 6.136, 1.156], [3.038, 5.143, 1.445], [0.0, 5.143, 1.445], [-3.038, 5.143, 1.445], [-1.519, 9.361, 1.775], [0.0, 3.233, 1.775], [1.519, 9.361, 1.775], [-1.519, 7.471, 2.462], [0.0, 1.343, 2.462], [1.519, 7.471, 2.462], [-1.519, 3.399, 3.178], [0.0, 9.527, 3.178], [1.519, 3.399, 3.178], [3.038, 7.636, 3.866], [0.0, 7.636, 3.866], [-3.038, 7.636, 3.866], [3.038, 5.727, 4.196], [0.0, 5.727, 4.196], [-3.038, 5.727, 4.196], [-1.519, 4.734, 4.484], [0.0, 10.861, 4.484], [1.519, 4.734, 4.484], [-1.516, 8.002, 5.057], [0.001, 1.847, 5.062], [1.514, 8.03, 5.061], [-1.522, 4.294, 6.284], [0.012, 10.494, 6.359], [1.512, 4.238, 6.252], [-1.504, 7.509, 6.79], [-0.012, 1.337, 6.796], [1.514, 7.581, 6.812], [3.003, 6.536, 7.166], [0.021, 6.556, 7.195], [-3.028, 6.557, 7.26], [0.012, 4.641, 7.376], [-2.999, 4.634, 7.456], [2.992, 4.618, 7.392], [-0.0, 2.738, 8.073], [-1.476, 8.858, 8.107], [1.493, 8.894, 8.188], [1.545, 4.778, 8.779], [-1.514, 4.807, 8.847], [1.534, 2.765, 9.278], [-0.012, 10.9, 9.403], [-1.476, 2.928, 9.485], [0.03, 9.027, 9.739], [3.181, 7.168, 9.793], [1.614, 6.212, 9.945], [-3.149, 7.103, 10.015], [0.017, 7.086, 10.036], [-1.561, 6.131, 10.152], [0.065, 3.363, 10.664], [-1.641, 9.09, 10.726], [1.676, 9.181, 10.832], [4.473, 6.11, 10.924], [2.299, 5.493, 11.568], [-2.01, 5.44, 11.803], [1.524, 3.621, 11.97], [-1.028, 1.49, 12.481], [-2.1, 3.284, 12.667], [-1.898, 6.303, 13.645], [2.572, 6.204, 13.661], [0.524, 1.708, 13.973], [0.363, 10.856, 14.033], [0.408, 7.828, 14.086], [0.258, 4.651, 14.128], [-1.796, 9.321, 14.333], [-4.21, 6.233, 16.167], [2.664, 7.734, 16.272], [-1.931, 4.754, 16.252], [0.357, 6.261, 16.198], [0.443, 9.314, 16.198], [0.302, 3.173, 16.22], [-1.966, 7.772, 16.343], [2.627, 4.724, 16.438], [-1.91, 9.326, 18.708], [0.335, 7.779, 18.506], [2.647, 6.273, 18.716], [0.382, 10.842, 18.553], [-1.911, 3.149, 18.66], [0.398, 1.642, 18.533], [-1.913, 6.227, 18.658], [0.341, 4.705, 18.562], [0.365, 3.154, 21.024], [-1.915, 7.772, 21.129], [0.423, 6.219, 21.053], [2.695, 4.699, 21.194], [0.404, 9.266, 21.014], [2.657, 7.7, 21.284], [-4.196, 6.229, 21.059], [-1.885, 4.696, 21.041]]}, "structure_relaxed_in_r2scan": {"lattice_angstrom": [[4.557, 6.128, 0.0], [-4.557, 6.128, 0.0], [-2.975, -0.464, 39.382]], "species": ["Rh", "Rh", "Rh", "Hf", "Hf", "Rh", "Hf", "Hf", "Rh", "Rh", "Rh", "Hf", "Hf", "O", "O", "Hf", "Hf", "O", "O", "O", "O", "O", "O", "Ga", "Ga", "Ga", "O", "O", "O", "Ga", "Ga", "Ga", "O", "O", "O", "O", "O", "O", "Ga", "Ga", "Ga", "O", "O", "O", "Ga", "Ga", "Ga", "O", "O", "O", "O", "O", "O", "Ga", "Ga", "Ga", "O", "O", "O", "Ga", "Ga", "Ga", "O", "O", "O", "O", "O", "O", "Ga", "Ga", "Ga", "O", "O", "O", "Ga", "Ga", "Ga", "O", "O", "O", "O", "O", "O", "Ga", "Ga", "Ga", "O", "O", "O", "Ga", "Ga", "Ga", "O", "O", "O", "O", "O", "O", "Ga", "Ga", "Ga", "O", "O", "O", "Ga", "Ga", "Ga", "O", "O", "O", "O", "O", "O", "Ga", "Ga", "Ga", "O", "O", "O", "Ga", "Ga", "Ga", "O", "O", "O", "O", "O", "Ga", "O", "Ga", "Ga", "O", "Ga", "O", "O", "Ga", "O", "O", "O", "Hf", "O", "O", "Hf", "O", "Hf", "Hf", "Hf", "Rh", "Rh", "Rh", "Rh", "Ga", "Hf", "Rh", "Rh", "Hf", "Hf", "Hf", "Rh", "Rh", "Hf", "Rh", "Hf", "Rh", "Hf", "Rh", "Hf", "Rh", "Hf", "Rh", "Hf", "Rh", "Hf", "Rh", "Hf", "Rh"], "cartesian_positions_angstrom": [[3.36, 7.261, -15.938], [-1.214, 7.308, -15.932], [-1.243, 4.214, -15.951], [1.075, 5.773, -15.822], [1.058, 2.701, -15.831], [-1.17, 10.356, -15.831], [1.044, 8.82, -15.833], [-3.446, 5.712, -15.656], [0.727, 4.301, -13.787], [-3.275, 7.358, -13.758], [1.262, 7.296, -13.77], [-1.307, 2.789, -13.419], [-1.276, 8.988, -13.33], [-0.286, 1.371, -12.456], [-0.255, 7.581, -12.452], [3.247, 5.803, -12.545], [-1.435, 5.956, -12.153], [-0.119, 10.299, -12.022], [1.908, 4.004, -12.012], [-1.703, 3.914, -11.777], [-2.853, 6.277, -10.692], [3.004, 6.206, -10.614], [-0.126, 5.979, -10.539], [0.033, 9.545, -10.311], [1.562, 3.411, -10.254], [-1.53, 3.304, -10.028], [1.472, 8.444, -9.94], [-1.472, 8.535, -9.93], [0.058, 2.388, -9.909], [0.071, 0.464, -9.585], [1.449, 6.541, -9.548], [-1.504, 6.65, -9.341], [0.054, 10.834, -8.903], [1.526, 4.661, -8.829], [-1.547, 4.623, -8.719], [3.049, 6.751, -8.123], [-3.031, 6.768, -8.091], [0.0, 6.745, -8.06], [3.043, 4.864, -7.477], [-3.039, 4.831, -7.418], [-0.004, 4.827, -7.399], [-1.511, 9.076, -7.115], [1.527, 9.051, -7.084], [-0.01, 2.929, -7.072], [3.038, 8.042, -6.797], [-3.035, 8.104, -6.788], [0.003, 8.097, -6.779], [-1.524, 5.229, -6.24], [-0.002, 11.314, -6.277], [1.527, 5.193, -6.266], [3.038, 7.608, -5.013], [-0.001, 7.621, -5.011], [-3.036, 7.624, -5.018], [-1.519, 4.751, -4.484], [0.0, 10.878, -4.484], [1.519, 4.751, -4.484], [-1.519, 9.885, -4.196], [0.0, 3.757, -4.196], [1.519, 9.885, -4.196], [-1.519, 7.976, -3.866], [0.0, 1.848, -3.866], [1.519, 7.976, -3.866], [-1.519, 6.085, -3.178], [0.0, 12.213, -3.178], [1.519, 6.085, -3.178], [3.038, 8.141, -2.462], [0.0, 8.141, -2.462], [-3.038, 8.141, -2.462], [3.038, 6.251, -1.775], [0.0, 6.251, -1.775], [-3.038, 6.251, -1.775], [3.038, 4.341, -1.445], [0.0, 4.341, -1.445], [-3.038, 4.341, -1.445], [-1.519, 3.348, -1.156], [0.0, 9.476, -1.156], [1.519, 3.348, -1.156], [-1.519, 6.604, -0.616], [0.0, 0.476, -0.616], [1.519, 6.604, -0.616], [-1.519, 2.88, 0.616], [0.0, 9.008, 0.616], [1.519, 2.88, 0.616], [-1.519, 6.136, 1.156], [0.0, 0.008, 1.156], [1.519, 6.136, 1.156], [3.038, 5.143, 1.445], [0.0, 5.143, 1.445], [-3.038, 5.143, 1.445], [-1.519, 9.361, 1.775], [0.0, 3.233, 1.775], [1.519, 9.361, 1.775], [-1.519, 7.471, 2.462], [0.0, 1.343, 2.462], [1.519, 7.471, 2.462], [-1.519, 3.399, 3.178], [0.0, 9.527, 3.178], [1.519, 3.399, 3.178], [3.038, 7.636, 3.866], [0.0, 7.636, 3.866], [-3.038, 7.636, 3.866], [3.038, 5.727, 4.196], [0.0, 5.727, 4.196], [-3.038, 5.727, 4.196], [-1.519, 4.734, 4.484], [0.0, 10.861, 4.484], [1.519, 4.734, 4.484], [-1.517, 8.0, 5.012], [0.003, 1.852, 5.026], [1.516, 8.018, 5.028], [-1.545, 4.323, 6.275], [0.022, 10.495, 6.327], [1.512, 4.269, 6.229], [-1.508, 7.526, 6.769], [-0.003, 1.376, 6.796], [1.526, 7.606, 6.813], [3.02, 6.554, 7.076], [0.024, 6.582, 7.112], [-3.027, 6.562, 7.16], [0.001, 4.673, 7.371], [-3.04, 4.666, 7.549], [3.014, 4.642, 7.381], [0.027, 2.783, 8.022], [-1.489, 8.894, 8.015], [1.542, 8.896, 8.168], [1.579, 4.843, 8.73], [-1.465, 4.841, 8.825], [1.581, 2.825, 9.238], [0.114, 10.926, 9.248], [-1.413, 2.934, 9.486], [0.116, 9.075, 9.777], [3.269, 7.183, 9.73], [1.704, 6.252, 9.951], [-3.1, 7.16, 9.88], [0.086, 7.11, 9.989], [-1.512, 6.196, 10.12], [0.146, 3.393, 10.587], [-1.579, 9.147, 10.63], [1.747, 9.209, 10.812], [4.603, 6.168, 10.952], [2.444, 5.496, 11.507], [-2.247, 5.573, 11.706], [1.571, 3.649, 11.93], [-0.987, 1.527, 12.366], [-2.089, 3.314, 12.699], [-1.884, 6.382, 13.578], [2.599, 6.263, 13.587], [0.531, 1.778, 13.863], [0.328, 10.894, 13.92], [0.432, 7.901, 13.96], [0.306, 4.768, 13.982], [-1.766, 9.371, 14.299], [-4.201, 6.324, 16.076], [2.682, 7.835, 16.176], [-1.91, 4.847, 16.166], [0.372, 6.355, 16.1], [0.485, 9.399, 16.106], [0.3, 3.271, 16.106], [-1.955, 7.852, 16.265], [2.636, 4.819, 16.303], [-1.917, 9.468, 18.731], [0.375, 7.93, 18.3], [2.647, 6.404, 18.704], [0.378, 10.983, 18.305], [-1.908, 3.339, 18.726], [0.358, 1.792, 18.317], [-1.903, 6.399, 18.688], [0.353, 4.858, 18.311], [0.351, 2.188, 20.998], [-1.924, 6.808, 21.355], [0.387, 5.249, 20.998], [2.645, 3.744, 21.396], [0.371, 8.314, 20.998], [2.631, 6.758, 21.418], [-4.206, 5.257, 20.985], [-1.898, 3.735, 21.365]]}}], "notes_on_the_results": {"notes": ["in cells 1 and 2 one or more of the contact's atoms have at least four O neighbours, as in their oxide, which the mixed layer's thickness can miss; the barrier is that of this reacted interface", "in cell 2 the two interfaces together hold much more O than the semiconductor's formula gives, as the search could add and remove atoms; a real contact with less O to draw on could have another barrier", "at electron barriers under 0.31 eV the Fermi level is inside r²SCAN's own conduction band, whose electrons may hold the barrier up", "in all of its cells the two crystals have mixed, so the interface isn't abrupt: the barrier there is that of the mixed layer found, and not of the contact's own crystal and face, and the interface energy includes the heat of that reaction, as far as this thin cell and short search let it go", "the search could add or remove atoms at the chemical potentials given, as if from a reservoir, and the interface energy includes what that gained; had the two crystals been their only source, with pure elements left over, the same cells would give −0.26 J/m², or less if those elements reacted in turn", "the valence edge is the highest level on the k-mesh, without spin–orbit coupling, so the gap and the hole barrier may be a little over this method's converged values"]}, "run_times": ["structure search with the learned potential PET-MAD, 2 runs (176 to 231 atoms): 785 to 966 s each on 16 vCPUs (AMD EPYC).", "r²SCAN relaxation, 2 runs (176 to 231 atoms): 505 to 995 s each on 16 vCPUs (Intel Xeon).", "r²SCAN single point (231 atoms): 2,112 s on 16 vCPUs (Intel Xeon).", "r²SCAN single point (176 atoms): 464 s on 16 vCPUs (Intel Xeon)."]}